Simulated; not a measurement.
{"formula": "SnGe7Te8", "space_group": "R3m", "property": "electric field gradients and quadrupole couplings", "method": {"name": "r²SCAN+rVV10", "program": "dft", "known_error": "In our tests on 74 crystals, 83 quadrupole couplings of various elements lay typically 10% from the measured ones, and within 25% four times in five, though small ones can be far off."}, "notes": ["The gradients are for atoms at rest. Vzz is the tensor's principal value of largest size. A coupling is the size of eQVzz/h, for the isotope's tabulated quadrupole moment Q (Stone, IAEA, INDC(NDS)-0833, 2021). A site's number counts its element's sites in the structure's order.", "Spin–orbit coupling is left out, which can move the gradients at and beside Sn and Te. In our tests it moved some heavy elements' by next to nothing, and Bi's in Bi₂Se₃ by over half.", "The remaining notes are on the crystal's structure and ground state.", "The ground state's two gaps alone don't show whether spin–orbit coupling has inverted the bands."], "caution": "The crystal's structure or ground state is in some doubt; see the notes after the results.", "structure": {"cell": {"a": 8.415, "c": 21.837}, "sites": [["Sn", "3a", 0, 0, 0], ["Ge", "3a", 0, 0, 0.4979], ["Ge", "9b", 0.1672, 0.8328, 0.3267], ["Ge", "9b", 0.1662, 0.8338, 0.8279], ["Te", "3a", 0, 0, 0.2611], ["Te", "3a", 0, 0, 0.7614], ["Te", "9b", 0.1619, 0.8381, 0.5923], ["Te", "9b", 0.1685, 0.8315, 0.0964]], "relaxed_in": "r²SCAN+rVV10", "starting_structure": "an ordered model of a disordered alloy, made by putting other elements into a structure from the Materials Project or the Crystallography Open Database and relaxing it with the learned potential PET-OMat"}, "values": {"sites": {"Sn": {"Vzz_1e21_V_per_m2": -2.48, "asymmetry": 0.0}, "Ge1": {"Vzz_1e21_V_per_m2": -0.84, "asymmetry": 0.0, "Vzz_axis": "along c", "isotope": "73Ge", "quadrupole_coupling_size_MHz": 3.99, "highest_NQR_line_MHz": 0.665}, "Ge2": {"Vzz_1e21_V_per_m2": -1.81, "asymmetry": 0.16, "Vzz_axis": "at 55° to its shortest bond (to Te)", "isotope": "73Ge", "quadrupole_coupling_size_MHz": 8.56, "highest_NQR_line_MHz": 1.42}, "Ge3": {"Vzz_1e21_V_per_m2": -1.77, "asymmetry": 0.01, "Vzz_axis": "along c", "isotope": "73Ge", "quadrupole_coupling_size_MHz": 8.38, "highest_NQR_line_MHz": 1.4}, "Te1": {"Vzz_1e21_V_per_m2": -7.25, "asymmetry": 0.0}, "Te2": {"Vzz_1e21_V_per_m2": -5.54, "asymmetry": 0.0}, "Te3": {"Vzz_1e21_V_per_m2": 5.55, "asymmetry": 0.49}, "Te4": {"Vzz_1e21_V_per_m2": -6.13, "asymmetry": 0.04}}}, "ground_state": {"method": "r²SCAN+rVV10", "program": "dft", "energy_above_hull_meV_per_atom": 30, "magnetic_order": "none"}, "notes_on_the_results": {"notes": ["By Löwdin's projections, Ge1's p orbital along the axis of Vzz holds 0.77 electrons, and the two across it 0.73 each on average; Ge2's p orbital along the axis of Vzz holds 0.78 electrons, and the two across it 0.72 each on average; Ge3's p orbital along the axis of Vzz holds 0.78 electrons, and the two across it 0.72 each on average. These counts move charge from anions to cations, so they compare only between sites with like neighbours, and to about 0.03 electron. In our tests an imbalance of under 0.2 electron followed the gradient poorly.", "The remaining notes are on the crystal's structure and ground state.", "In r²SCAN+rVV10, a gap as narrow as this crystal's is often half the real one, or less."]}, "run_times": {"this_property": ["r²SCAN+rVV10 single point with electric field gradients (16 atoms, 108 k-points): 28 s on 4 vCPUs (AMD EPYC).", "r²SCAN+rVV10 single point (16 atoms, 108 k-points): 74 s on 4 vCPUs (Intel Xeon).", "Together these used 6.8 vCPU-minutes."]}}